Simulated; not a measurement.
{"formula": "Ti3Rh5Pd", "space_group": "P6_3/mcm", "property": "optical response and colour of a metal", "method": {"name": "r²SCAN", "program": "dft", "known_error": "In our tests on 21 metals, its reflectance near 633 nm missed the measured one by 4 percentage points in the median, but by 19 to 28 in copper, TiN and AuAl₂, and in an earlier test by 38 in VN."}, "notes": ["The spectrum is that of independent particles, without local fields or spin–orbit coupling. The free electrons' damping isn't calculated, but taken as 0.1 eV. The transitions between bands are smeared by 0.1 eV, and their lifetimes, which would smooth peaks and dips, are left out.", "A reflectance is a flat surface's at normal incidence, and the colour is that of its mirror reflection in daylight. They and ε are means over polarisations. The film is free-standing and has that mean ε, and the sunlight is AM1.5G. The sphere is far smaller than the wavelength, and a value for a range is a mean over photon energy.", "The lowest plasmon is taken as the first energy at which ε₁ rises through zero with an ε₂ under 2, or under 5 if that zero is sharp. The strongest peak of energy loss can lie far higher. Over 8 eV ε₁ often grazes zero, so the plasmon can be many eV wide, and another zero could have counted. Its energy hasn't been tested against measurement."], "structure": {"cell": {"a": 7.461, "c": 5.376}, "sites": [["Ti", "6g", 0.344, 0, 0.25], ["Rh", "4d", "1/3", "2/3", 0], ["Rh", "6g", 0.6705, 0, 0.25], ["Pd", "2b", 0, 0, 0]], "relaxed_in": "r²SCAN", "starting_structure": "a calculated one from the Alexandria database"}, "values": {"unscreened_plasma_energy_of_free_electrons_eV": 3.14, "least_unscreened_plasma_energy_over_polarisations_eV": 2.77, "polarisation_of_plasmon_and_onset": "along c", "lowest_plasmon_eV": 9.96, "interband_onset_eV": null, "reflectance_percent": {"450 nm": 60, "550 nm": 61, "633 nm": 62, "650 nm": 62}, "permittivity_at_633_nm": {"ε1": 16, "ε2": 45}, "interband_ε2": {"0.5 eV": 60, "0.75 eV": 26, "1 eV": 21, "1.25 eV": 22, "1.5 eV": 28, "2 eV": 45, "3 eV": 34, "5 eV": 8.3}, "colour_CIELAB": {"L*": 83, "a*": 0, "b*": 1, "C*": 1}, "sunlight_absorbed_by_an_opaque_piece_percent": 41, "daylight_through_a_10_nm_film_percent": 10, "width_of_hyperbolic_range_eV": 0.0, "absorption_of_a_small_sphere_in_water_um2_per_um3": {"400 to 700 nm": 6.9, "700 to 1350 nm": 2.7}, "mean_interband_ε2_from_800_to_2500_nm": 28}, "ground_state": {"method": "r²SCAN", "program": "dft", "energy_above_hull_meV_per_atom": 59, "magnetic_order": "none"}, "notes_on_the_results": {"notes": ["The free electrons' plasma energy is 3.14 eV (2.8 across c and 3.8 along c). The plasmon is given for light polarised along c, where the crystal conducts best. That polarisation's ε₁ first rises through zero at 0.86 eV, but with an ε₂ of 34 that is too damped to count as a plasmon. The lowest zero that is sharp, or has little loss, is the plasmon at 9.96 eV.", "Up to 8 eV, the mean ε₂ of the transitions between bands has a local peak of 45 at 2.0 eV. For light polarised along c, the ε₂ of the transitions between bands is already over 1 at 0.3 eV, the lowest energy that is looked at, so no onset is given. A clear window, in which it stays under 1 just above the plasmon, is looked for only where the plasmon lies under 5 eV.", "At 633 nm, depending on the polarisation, it reflects 64% across c and 59% along c, a contrast of 5 points.", "The absorption of a small sphere of it in water has no strong, clear peak between 0.5 and 5 eV, but rises to 51 μm² per μm³ by 5 eV. The sphere's plasmon needs ε₁ near −3.5 and a small ε₂.", "From 2.55 eV to 3.04 eV, ε₁ is negative for one polarisation and positive for another, and that is the widest of several such stretches. But to count as hyperbolic it has to be larger in size than ε₂ in both, and no such range is 0.05 eV wide. Within that stretch it comes nearest at 2.88 eV, where ε is 5.6 + 33i across c and −5.2 + 31i along c."]}, "run_times": {"this_property": ["r²SCAN single point with independent-particle optics (18 atoms, 288 k-points, 311 bands, k·p interpolation between the k-points): 9.1 min on 4 vCPUs (Intel Xeon)."]}}